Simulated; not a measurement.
{"formula": "SeO2", "space_group": "P4_2/mbc", "property": "core-level binding energy in X-ray photoemission", "of": {"line": "O 1s"}, "method": {"name": "HSE06 without the valence electrons' spin–orbit coupling, with a core electron taken out of one atom in a supercell of 48 atoms, and the valence electrons relaxed (ΔSCF)", "program": "dft", "known_error": "In our tests without moments, this calculation in HSE06 missed 25 measured lines of B to Ti by 0.45 eV on average, mostly on the low side."}, "notes": ["The hole leaves the supercell charged. The DFT code adds 0.60 eV for its periodic images, with the electrons' permittivity of 3.6 to 4.5 that it gives in r²SCAN.", "Counted from the valence band's top, an energy tells as much of that top as of the atom's charge, and a spectrum that is counted from the Fermi level would lie higher.", "The sites of O are numbered as the structure lists them, and a value without a site is the mean over its atoms.", "The energies are the calculation's own, with no measured line to set their scale. In the supercell, the DFT code's search for a lower state of the electrons was off. Satellites, vibrations and surfaces are left out.", "The remaining notes are on the crystal's structure and ground state.", "The gap in r²SCAN+rVV10 is typically 20 to 30% too narrow, by our tests."], "structure": {"cell": {"a": 8.283, "c": 5.065}, "sites": [["Se", "8h", 0.1352, 0.207, 0], ["O", "8g", 0.3622, 0.8622, 0.25], ["O", "8h", 0.0586, 0.8278, 0]], "relaxed_in": "r²SCAN+rVV10", "starting_structure": "a calculated one from the Materials Project"}, "values": {"binding_energy_from_the_valence_band_top_eV": 527.75, "binding_energy_from_the_valence_band_top_by_site_eV": {"O1": 528.15, "O2": 527.35}, "counted_from": "the valence band's top"}, "ground_state": {"method": "r²SCAN+rVV10", "program": "dft", "energy_above_hull_meV_per_atom": 0, "magnetic_order": "none"}, "notes_on_the_results": {"notes": ["The same calculation in plain r²SCAN gives a mean of 529.07 eV. Part of that difference is the core's own, and alike in all of the element's crystals.", "The remaining notes are on the crystal's structure and ground state.", "The crystal's relaxation began in space group Pbam with 24 atoms in the primitive cell, and ended within 0.03 Å of the higher symmetry of space group P4_2/mbc."]}, "run_times": {"this_property": ["HSE06 single point (24 atoms, 16 k-points): 22 s on 16 vCPUs (AMD EPYC).", "r²SCAN DFPT permittivity and Born charges with their ground state (24 atoms, 24 k-points, further k-points of its own for the field's response): 21 s on 16 vCPUs (AMD EPYC).", "pydefect, image-charge correction: 3 s on 4 vCPUs (AMD EPYC).", "HSE06 ΔSCF core-level binding energy from a ground state and a spin-polarised core-hole run, 2 runs (48 atoms, 2×2×2 k-mesh): 12 to 16 min each on 16 vCPUs (AMD EPYC).", "r²SCAN+rVV10 single point (24 atoms, 16 k-points): 8 s on 4 vCPUs (AMD EPYC).", "r²SCAN single point (24 atoms, 16 k-points): 7 s on 4 vCPUs (AMD EPYC).", "r²SCAN ΔSCF core-level binding energy from a ground state and a spin-polarised core-hole run, 2 runs (48 atoms, 2×2×2 k-mesh): 29 to 56 s each on 16 vCPUs.", "Together these used 8.3 vCPU-hours."]}}